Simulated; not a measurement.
{"series": "A molecule parts over two of the surface's atoms (the proton's relay: none; the surface: AlN(10-10), with one F on each top Al and one H on each top N; the atoms to which its halves are drawn: Al and NH)", "what_changes": "the etchant", "about": "These values are gathered from the members' own records, and the series may have further members that aren't given here. A pair of members is compared in the methods that have both. The methods disagree on it if two put it in opposite orders, each by more than any stated margin, and it's otherwise too close to tell if one is within that margin. Signs are counted likewise. A percentage is null where the mean size is within the margin. Agreement between methods doesn't show that they're right.", "quantities": [{"quantity": "the barrier from the lowest earlier minimum on the surface to the saddle, in eV", "methods_and_checks": ["Plane-wave PAW DFT on slabs in VASP 6.6.1, with no zero-point terms. A learned potential proposed the structures, r²SCAN+rVV10 converged them, and any other method is a single point on those. This sort of step hasn't been checked against measurements. Where 17 saddles from the same search were set against experiments, mostly for small molecules on silicon and metals, r²SCAN+rVV10's energy from the gas was off by 0.38 eV on average (70% of their mean size), and too low in 16. These checks, and any counts of repeated searches, are from calculations in our DFT code, another code. The quickest 26 of 28 steps that were searched afresh in both codes had the same sort of outcome, though in one a search found only a part of the path. Their r²SCAN+rVV10 barriers and other energies differed by a mean 0.018 eV (under 2%), and by at most 0.05 eV but for two reaction energies (0.13 and 0.28 eV), whose searches probably found different products. The other 2 weren't compared. RPBE has no dispersion term, so can put a state that dispersion binds, as it does a large adsorbed molecule, far too high. The methods' agreement is therefore also counted without it."], "members": [{"member": "HBr", "note": "Its path leads to Br (on 1 Al) + *NH–H, in a form 0.79 eV above the lowest product found in r²SCAN+rVV10. The barrier to that one wasn't calculated.", "r²SCAN+rVV10": 2.26, "HSE06-D3(BJ)": 2.27, "rev-vdW-DF2": 2.23, "RPBE": 2.53}, {"member": "HCl", "note": "Its path leads to Cl (on 1 Al) + *NH–H, in a form 0.73 eV above the lowest product found in r²SCAN+rVV10. The barrier to that one wasn't calculated.", "r²SCAN+rVV10": 2.2, "HSE06-D3(BJ)": 2.25, "rev-vdW-DF2": 2.17, "RPBE": 2.47}, {"member": "HF", "r²SCAN+rVV10": 1.69, "HSE06-D3(BJ)": 1.82, "rev-vdW-DF2": 1.67, "RPBE": 1.91}, {"member": "HI", "note": "Its path leads to I (on 1 Al) + *NH–H, in a form 0.84 eV above the lowest product found in r²SCAN+rVV10. The barrier to that one wasn't calculated.", "r²SCAN+rVV10": 2.44, "HSE06-D3(BJ)": 2.42, "rev-vdW-DF2": 2.39, "RPBE": 2.69}], "agreement": {"margin": 0.03, "all methods but RPBE": {"on_each_member's_sign": {"agree": 4, "disagree": 0}, "on_each_pair's_order": {"agree": 5, "disagree": 0, "too_close_to_tell": 1}}, "all methods": {"on_each_member's_sign": {"agree": 4, "disagree": 0}, "on_each_pair's_order": {"agree": 5, "disagree": 0, "too_close_to_tell": 1}}, "HSE06-D3(BJ) against r²SCAN+rVV10": {"on_each_member's_sign": {"agree": 4, "disagree": 0}, "on_each_pair's_order": {"agree": 5, "disagree": 0, "too_close_to_tell": 1}, "mean_difference": 0.0425, "mean_absolute_difference_as_percent_of_the_mean_size": 2.4, "mean_absolute_difference_in_changes_between_members_as_percent_of_their_mean_size": 21.2}, "rev-vdW-DF2 against r²SCAN+rVV10": {"on_each_member's_sign": {"agree": 4, "disagree": 0}, "on_each_pair's_order": {"agree": 6, "disagree": 0}, "mean_difference": -0.0325, "mean_absolute_difference_as_percent_of_the_mean_size": 1.5, "mean_absolute_difference_in_changes_between_members_as_percent_of_their_mean_size": 3.9}, "RPBE against r²SCAN+rVV10": {"on_each_member's_sign": {"agree": 4, "disagree": 0}, "on_each_pair's_order": {"agree": 6, "disagree": 0}, "mean_difference": 0.253, "mean_absolute_difference_as_percent_of_the_mean_size": 11.8, "mean_absolute_difference_in_changes_between_members_as_percent_of_their_mean_size": 7.4}}}, {"quantity": "the largest rise on the whole way from the reactants to the products, any desorption included, in eV", "methods_and_checks": ["Plane-wave PAW DFT on slabs in VASP 6.6.1, with no zero-point terms. A learned potential proposed the structures, r²SCAN+rVV10 converged them, and any other method is a single point on those. This sort of step hasn't been checked against measurements. Where 17 saddles from the same search were set against experiments, mostly for small molecules on silicon and metals, r²SCAN+rVV10's energy from the gas was off by 0.38 eV on average (70% of their mean size), and too low in 16. These checks, and any counts of repeated searches, are from calculations in our DFT code, another code. The quickest 26 of 28 steps that were searched afresh in both codes had the same sort of outcome, though in one a search found only a part of the path. Their r²SCAN+rVV10 barriers and other energies differed by a mean 0.018 eV (under 2%), and by at most 0.05 eV but for two reaction energies (0.13 and 0.28 eV), whose searches probably found different products. The other 2 weren't compared. RPBE has no dispersion term, so can put a state that dispersion binds, as it does a large adsorbed molecule, far too high. The methods' agreement is therefore also counted without it."], "members": [{"member": "HBr", "note": "Its path leads to Br (on 1 Al) + *NH–H, in a form 0.79 eV above the lowest product found in r²SCAN+rVV10. The barrier to that one wasn't calculated.", "r²SCAN+rVV10": 2.26, "HSE06-D3(BJ)": 2.27, "rev-vdW-DF2": 2.23, "RPBE": 2.56}, {"member": "HCl", "note": "Its path leads to Cl (on 1 Al) + *NH–H, in a form 0.73 eV above the lowest product found in r²SCAN+rVV10. The barrier to that one wasn't calculated.", "r²SCAN+rVV10": 2.2, "HSE06-D3(BJ)": 2.25, "rev-vdW-DF2": 2.17, "RPBE": 2.47}, {"member": "HF", "r²SCAN+rVV10": 1.69, "HSE06-D3(BJ)": 1.82, "rev-vdW-DF2": 1.67, "RPBE": 1.91}, {"member": "HI", "note": "Its path leads to I (on 1 Al) + *NH–H, in a form 0.84 eV above the lowest product found in r²SCAN+rVV10. The barrier to that one wasn't calculated.", "r²SCAN+rVV10": 2.44, "HSE06-D3(BJ)": 2.42, "rev-vdW-DF2": 2.39, "RPBE": 2.75}], "agreement": {"margin": 0.03, "all methods but RPBE": {"on_each_member's_sign": {"agree": 4, "disagree": 0}, "on_each_pair's_order": {"agree": 5, "disagree": 0, "too_close_to_tell": 1}}, "all methods": {"on_each_member's_sign": {"agree": 4, "disagree": 0}, "on_each_pair's_order": {"agree": 5, "disagree": 0, "too_close_to_tell": 1}}, "HSE06-D3(BJ) against r²SCAN+rVV10": {"on_each_member's_sign": {"agree": 4, "disagree": 0}, "on_each_pair's_order": {"agree": 5, "disagree": 0, "too_close_to_tell": 1}, "mean_difference": 0.0425, "mean_absolute_difference_as_percent_of_the_mean_size": 2.4, "mean_absolute_difference_in_changes_between_members_as_percent_of_their_mean_size": 21.2}, "rev-vdW-DF2 against r²SCAN+rVV10": {"on_each_member's_sign": {"agree": 4, "disagree": 0}, "on_each_pair's_order": {"agree": 6, "disagree": 0}, "mean_difference": -0.0325, "mean_absolute_difference_as_percent_of_the_mean_size": 1.5, "mean_absolute_difference_in_changes_between_members_as_percent_of_their_mean_size": 3.9}, "RPBE against r²SCAN+rVV10": {"on_each_member's_sign": {"agree": 4, "disagree": 0}, "on_each_pair's_order": {"agree": 6, "disagree": 0}, "mean_difference": 0.275, "mean_absolute_difference_as_percent_of_the_mean_size": 12.8, "mean_absolute_difference_in_changes_between_members_as_percent_of_their_mean_size": 13.0}}}, {"quantity": "the saddle's energy from the gas, in eV", "methods_and_checks": ["Plane-wave PAW DFT on slabs in VASP 6.6.1, with no zero-point terms. A learned potential proposed the structures, r²SCAN+rVV10 converged them, and any other method is a single point on those. This sort of step hasn't been checked against measurements. Where 17 saddles from the same search were set against experiments, mostly for small molecules on silicon and metals, r²SCAN+rVV10's energy from the gas was off by 0.38 eV on average (70% of their mean size), and too low in 16. These checks, and any counts of repeated searches, are from calculations in our DFT code, another code. The quickest 26 of 28 steps that were searched afresh in both codes had the same sort of outcome, though in one a search found only a part of the path. Their r²SCAN+rVV10 barriers and other energies differed by a mean 0.018 eV (under 2%), and by at most 0.05 eV but for two reaction energies (0.13 and 0.28 eV), whose searches probably found different products. The other 2 weren't compared. RPBE has no dispersion term, so can put a state that dispersion binds, as it does a large adsorbed molecule, far too high. The methods' agreement is therefore also counted without it."], "members": [{"member": "HBr", "note": "Its path leads to Br (on 1 Al) + *NH–H, in a form 0.79 eV above the lowest product found in r²SCAN+rVV10. The barrier to that one wasn't calculated.", "r²SCAN+rVV10": 1.83, "HSE06-D3(BJ)": 1.81, "rev-vdW-DF2": 1.85, "RPBE": 2.56}, {"member": "HCl", "note": "Its path leads to Cl (on 1 Al) + *NH–H, in a form 0.73 eV above the lowest product found in r²SCAN+rVV10. The barrier to that one wasn't calculated.", "r²SCAN+rVV10": 1.77, "HSE06-D3(BJ)": 1.83, "rev-vdW-DF2": 1.8, "RPBE": 2.49}, {"member": "HF", "r²SCAN+rVV10": 1.12, "HSE06-D3(BJ)": 1.34, "rev-vdW-DF2": 1.21, "RPBE": 1.76}, {"member": "HI", "note": "Its path leads to I (on 1 Al) + *NH–H, in a form 0.84 eV above the lowest product found in r²SCAN+rVV10. The barrier to that one wasn't calculated.", "r²SCAN+rVV10": 2.01, "HSE06-D3(BJ)": 1.91, "rev-vdW-DF2": 2.01, "RPBE": 2.75}], "agreement": {"margin": 0.03, "all methods but RPBE": {"on_each_member's_sign": {"agree": 4, "disagree": 0}, "on_each_pair's_order": {"agree": 5, "disagree": 0, "too_close_to_tell": 1}}, "all methods": {"on_each_member's_sign": {"agree": 4, "disagree": 0}, "on_each_pair's_order": {"agree": 5, "disagree": 0, "too_close_to_tell": 1}}, "HSE06-D3(BJ) against r²SCAN+rVV10": {"on_each_member's_sign": {"agree": 4, "disagree": 0}, "on_each_pair's_order": {"agree": 5, "disagree": 0, "too_close_to_tell": 1}, "mean_difference": 0.04, "mean_absolute_difference_as_percent_of_the_mean_size": 5.9, "mean_absolute_difference_in_changes_between_members_as_percent_of_their_mean_size": 38.1}, "rev-vdW-DF2 against r²SCAN+rVV10": {"on_each_member's_sign": {"agree": 4, "disagree": 0}, "on_each_pair's_order": {"agree": 6, "disagree": 0}, "mean_difference": 0.035, "mean_absolute_difference_as_percent_of_the_mean_size": 2.1, "mean_absolute_difference_in_changes_between_members_as_percent_of_their_mean_size": 10.3}, "RPBE against r²SCAN+rVV10": {"on_each_member's_sign": {"agree": 4, "disagree": 0}, "on_each_pair's_order": {"agree": 6, "disagree": 0}, "mean_difference": 0.708, "mean_absolute_difference_as_percent_of_the_mean_size": 42.1, "mean_absolute_difference_in_changes_between_members_as_percent_of_their_mean_size": 11.4}}}, {"quantity": "the adsorption energy, in eV", "methods_and_checks": ["Plane-wave PAW DFT on slabs in VASP 6.6.1, with no zero-point terms. A learned potential proposed the structures, r²SCAN+rVV10 converged them, and any other method is a single point on those. This sort of step hasn't been checked against measurements. Where 17 saddles from the same search were set against experiments, mostly for small molecules on silicon and metals, r²SCAN+rVV10's energy from the gas was off by 0.38 eV on average (70% of their mean size), and too low in 16. These checks, and any counts of repeated searches, are from calculations in our DFT code, another code. The quickest 26 of 28 steps that were searched afresh in both codes had the same sort of outcome, though in one a search found only a part of the path. Their r²SCAN+rVV10 barriers and other energies differed by a mean 0.018 eV (under 2%), and by at most 0.05 eV but for two reaction energies (0.13 and 0.28 eV), whose searches probably found different products. The other 2 weren't compared. RPBE has no dispersion term, so can put a state that dispersion binds, as it does a large adsorbed molecule, far too high. The methods' agreement is therefore also counted without it."], "members": [{"member": "HBr", "r²SCAN+rVV10": -0.43, "HSE06-D3(BJ)": -0.46, "rev-vdW-DF2": -0.38, "RPBE": 0.03}, {"member": "HCl", "r²SCAN+rVV10": -0.43, "HSE06-D3(BJ)": -0.42, "rev-vdW-DF2": -0.37, "RPBE": 0.02}, {"member": "HF", "r²SCAN+rVV10": -0.57, "HSE06-D3(BJ)": -0.48, "rev-vdW-DF2": -0.46, "RPBE": -0.15}, {"member": "HI", "r²SCAN+rVV10": -0.42, "HSE06-D3(BJ)": -0.51, "rev-vdW-DF2": -0.38, "RPBE": 0.06}], "agreement": {"margin": 0.03, "all methods but RPBE": {"on_each_member's_sign": {"agree": 4, "disagree": 0}, "on_each_pair's_order": {"agree": 1, "disagree": 0, "too_close_to_tell": 5}}, "all methods": {"on_each_member's_sign": {"agree": 1, "disagree": 1, "too_close_to_tell": 2}, "on_each_pair's_order": {"agree": 1, "disagree": 1, "too_close_to_tell": 4}}, "HSE06-D3(BJ) against r²SCAN+rVV10": {"on_each_member's_sign": {"agree": 4, "disagree": 0}, "on_each_pair's_order": {"agree": 1, "disagree": 0, "too_close_to_tell": 5}, "mean_difference": -0.005, "mean_absolute_difference_as_percent_of_the_mean_size": 11.9, "mean_absolute_difference_in_changes_between_members_as_percent_of_their_mean_size": 128.9}, "rev-vdW-DF2 against r²SCAN+rVV10": {"on_each_member's_sign": {"agree": 4, "disagree": 0}, "on_each_pair's_order": {"agree": 3, "disagree": 0, "too_close_to_tell": 3}, "mean_difference": 0.065, "mean_absolute_difference_as_percent_of_the_mean_size": 14.1, "mean_absolute_difference_in_changes_between_members_as_percent_of_their_mean_size": 48.9}, "RPBE against r²SCAN+rVV10": {"on_each_member's_sign": {"agree": 1, "disagree": 1, "too_close_to_tell": 2}, "on_each_pair's_order": {"agree": 3, "disagree": 0, "too_close_to_tell": 3}, "mean_difference": 0.452, "mean_absolute_difference_as_percent_of_the_mean_size": 97.8, "mean_absolute_difference_in_changes_between_members_as_percent_of_their_mean_size": 42.2}}}, {"quantity": "the reaction energy, in eV", "methods_and_checks": ["Plane-wave PAW DFT on slabs in VASP 6.6.1, with no zero-point terms. A learned potential proposed the structures, r²SCAN+rVV10 converged them, and any other method is a single point on those. This sort of step hasn't been checked against measurements. Where 17 saddles from the same search were set against experiments, mostly for small molecules on silicon and metals, r²SCAN+rVV10's energy from the gas was off by 0.38 eV on average (70% of their mean size), and too low in 16. These checks, and any counts of repeated searches, are from calculations in our DFT code, another code. The quickest 26 of 28 steps that were searched afresh in both codes had the same sort of outcome, though in one a search found only a part of the path. Their r²SCAN+rVV10 barriers and other energies differed by a mean 0.018 eV (under 2%), and by at most 0.05 eV but for two reaction energies (0.13 and 0.28 eV), whose searches probably found different products. The other 2 weren't compared. RPBE has no dispersion term, so can put a state that dispersion binds, as it does a large adsorbed molecule, far too high. The methods' agreement is therefore also counted without it."]}]}